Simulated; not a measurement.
{"formula": "Nb3Be3Ga2", "space_group": "Cmcm", "property": "plasma frequency and Fermi velocity", "method": {"name": "r²SCAN", "program": "The DFT code and BoltzTraP2 26.3.1", "known_error": "In our tests on 28 metals, its plasma frequencies missed the measured ones by 13% in the median and were mostly too high, most of all in the magnets Fe and FeSn, at 1.7 and 2.6 times the measured."}, "notes": ["BoltzTraP2 interpolated the bands from 486 irreducible k-points. The sums over the Fermi surface are at 300 K, without spin–orbit coupling. The plasma frequency is Drude's, unscreened. All electrons are taken to have one mean free path λ, which isn't calculated. Correlations that make electrons heavier are left out."], "structure": {"cell": {"a": 3.565, "b": 9.616, "c": 12.512}, "sites": [["Nb", "4c", 0, 0.1257, 0.25], ["Nb", "8f", 0, 0.4369, 0.1175], ["Be", "4c", 0, 0.8517, 0.25], ["Be", "8f", 0, 0.0964, 0.0371], ["Ga", "8f", 0, 0.2804, 0.597]], "relaxed_in": "r²SCAN", "starting_structure": "a calculated one from the Alexandria database"}, "values": {"plasma_frequency_eV": 2.97, "rms_fermi_velocity_1e5_m_per_s": 3.99, "resistivity_times_mean_free_path_1e-16_ohm_m2": 24.3, "lowest_plasma_frequency_eV": 2.69, "highest_plasma_frequency_eV": 3.11, "resistivity_times_mean_free_path_along_best_axis_1e-16_ohm_m2": 20.8, "resistivity_times_mean_free_path_along_worst_axis_1e-16_ohm_m2": 33.0}, "ground_state": {"method": "r²SCAN", "program": "dft", "energy_above_hull_meV_per_atom": 18, "magnetic_order": "none"}, "notes_on_the_results": {"notes": ["The plasma frequency is 3.11 eV along c, 3.11 along a and 2.69 along b, with a root mean square of 2.97. On their own k-mesh, these sums have 0.29 states per eV and atom at the Fermi level.", "The resistivity times λ is 20.8 × 10⁻¹⁶ Ω m² along a, 22.1 along c and 33.0 along b, with a harmonic mean of 24.3."]}, "run_times": {"this_property": ["r²SCAN single point with band energies, 5 runs (16 atoms, 192 k-points): from 16 s (bands at 96 k-points) to 28 s (bands at 320 k-points) on 16 vCPUs (Intel Xeon), summing to 1.7 min.", "BoltzTraP2, band interpolation and Boltzmann transport, 3 runs (16 atoms): from 3 s (7 bands, 96 irreducible k-points) to 4 s (9 bands, 486 irreducible k-points) on 4 vCPUs (AMD EPYC), summing to 11 s.", "Together these used 27 vCPU-minutes."]}}